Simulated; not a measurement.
{"fragment": "CH3N(C)CH2CH", "formula": "C4H6N", "face": "CoAl(110)", "about": "Part of a network of reactions for the thermal atomic layer deposition of CoAl on itself. The slab was cut from the crystal at rev-vdW-DF2's lattice (a = 2.839 Å), and is 6.2 Å thick, with its lowest 50% of atoms held and Al and Co outermost. It's the face that NiAl and RhAl have lowest in rev-vdW-DF2, and its surface energy is 5% above that of CoAl's own lowest, (210), at the middle of the film's range of chemical potentials. In rev-vdW-DF2's tests of this slab with Cl, CO and an adatom, a finer k-mesh than the energies' moved an energy of adsorption by up to 0.02 eV (0.8%), a wider cell (where the site was the same) by 0.006 eV (0.3%), and more held layers by 0.04 eV (1.9%), where the percentages are of those energies' mean size. The clean slab has no moment in rev-vdW-DF2, but r²SCAN+rVV10 has a magnetic state that is 41 meV an atom lower, which isn't used.", "method": "Plane-wave PAW DFT. rev-vdW-DF2 made the structures and vibrations, from starts that learned potentials proposed, and r²SCAN+rVV10, optB88-vdW and RPBE are single points on those structures. optB88-vdW is close kin to rev-vdW-DF2, so their agreement shows little, and RPBE has no dispersion, so it binds large fragments too weakly. A star marks what is adsorbed. Each fragment is alone in its cell on a clean face, where a film that grows is crowded and rough. Energies are electronic, with no zero-point energy unless they say so. The slab is Al32Co32, with its lowest 32 atoms held, in a cell of 0.91 nm² by 22.5 Å, with a dipole correction. Its k-mesh is 2×2 shifted for structures and 3×3 shifted for energies, which are extrapolated from a Gaussian smearing of 0.2 eV. Each energy had a search for lower electronic states. rev-vdW-DF2's also tested for a magnet, and the other methods have spin only where it found one. Free molecules and solids were relaxed in rev-vdW-DF2 too, in cells and meshes of their own, and each method has one cutoff for them and the slab. Atoms count as bonded within 1.22 times the sum of their covalent radii plus 0.1 Å, and hollows of different stacking aren't told apart. Wavenumbers are with the slab held still, so by the reduced mass the stretch of a bond to one of its atoms is too low, by up to about half where that atom is much the lighter.", "search": "The learned potential PET-MAD relaxed 112 starts, which were made by docking it at random sites. It then tried 96 changes to the lowest. Another learned potential relaxed 144 more starts. DFT relaxed 3 of the proposed structures.", "known_errors": ["Against 9 binding energies of H, O and small molecules on Ru, Rh and Ir, derived from measurements, the mean absolute error was 0.33 eV (29% of the mean size) in rev-vdW-DF2, 0.49 (43%) in r²SCAN+rVV10, 0.33 (29%) in optB88-vdW and 0.29 (25%) in RPBE. In rev-vdW-DF2, all of them were too strong. RPBE's error is mostly that of NH₃ and two alkanes, which it binds too weakly or not at all. In rev-vdW-DF2, 7 differences between them of over 0.2 eV (0.61 on average) were 25% off, and 100% had the right sign. So rev-vdW-DF2 missed our pass mark (0.2 eV and 25%, with differences under 50% off and 85% right in sign). Trends between faces are barely tested. No measured case had a halogen, a precursor or a large ligand, or was on Mo or a compound.", "A random 75 early fragments were searched again, about three times as hard and from another seed. In rev-vdW-DF2 that found a state over 0.1 eV lower (3% of a mean formation energy) in 6 of them, by at most 0.8 eV. The larger ones among them had had about 50 to 65 starts on PET-MAD, where later ones have 112."], "first_starts_that_became_something_else_on_PET-MAD": {"CH3N(C)CHCH2*": 9, "cyclo[CCHCH2N(CH3)]*": 6, "CH3NC* + CH2CH*": 3, "CH3N(CH)CH2C*": 1}, "formation_energy_eV": {"reaction": "4 CH4(g) + NH3(g) → CH3N(C)CH2CH* + 6.5 H2(g)", "rev-vdW-DF2": 3.75, "r²SCAN+rVV10": 4.07, "optB88-vdW": 3.91, "RPBE": 5.41, "range": "1.66 eV, 39% of their mean size (0.32 eV without RPBE)", "signs": "agree"}, "in_rev-vdW-DF2": {"bonded": "C to 2 Al and 2 Co (×2); H to 1 Co", "bonds_to_the_slab_Å": {"C1–Co(s)": [1.82, 1.88], "C1–Al(s)": [2.44, 2.44], "C10–Co(s)": [1.87, 1.95], "C10–Al(s)": [2.48, 2.48], "H11–Co(s)": [1.65]}, "own_bonds_Å": {"C1–N2": 1.34, "N2–C3": 1.46, "N2–C7": 1.47, "C7–C10": 1.52, "C10–H11": 1.21}, "bader_charge_e": -1.27, "bader_charges_e": {"C1": -0.22, "N2": -1.11, "C3": 0.33, "C7": 0.34, "C10": -0.76}, "work_function_eV": {"clean": 5.0, "with_it": 3.68}, "d_band_centre_of_the_bonded_atoms_when_clean_eV": -0.72, "moment_of_the_cell_μB": 0.75, "largest_move_of_a_slab_atom_Å": 0.23, "wavenumbers_cm-1": "47 112 129 159 213 221 287 394 398 469 498 581 682 869 899 992 1067 1087 1163 1176 1233 1367 1387 1421 1430 1476 1479 1962 2857 2880 2925 2978 3045", "poses_and_their_eV_above_it_on_the_structures_mesh": [["C to 2 Al and 2 Co (×2); H to 1 Co", 0.0], ["C to 1 Al and 2 Co (×2)", 0.48]], "structure_Å": "C1 0.00 0.00 1.16; N2 -0.26 -0.37 2.43; C3 0.24 0.34 3.59; H4 0.88 -0.32 4.20; H5 -0.59 0.71 4.21; H6 0.84 1.19 3.24; C7 -1.10 -1.56 2.61; H8 -0.54 -2.31 3.21; H9 -1.99 -1.28 3.21; C10 -1.50 -2.12 1.26; H11 -2.17 -3.07 1.56; Al(s) -1.68 1.30 -0.04; Al(s) 1.78 -1.15 -0.04; Co(s) 0.77 1.08 -0.08; Co(s) -0.78 -1.10 -0.15; Al(s) 0.17 -3.43 -0.03; Al(s) -3.29 -0.99 -0.03; Co(s) -2.32 -3.29 -0.06"}, "doubts": ["Some of these results are doubtful; see the notes after them."], "notes_on_the_results": {"doubts": ["It has a moment, but r²SCAN+rVV10 would make the whole slab a magnet. So that method ran without spin, and its energy includes rev-vdW-DF2's change with spin, of -0.01 eV.", "It had the program's warning on its electronic state: unconfirmed state."]}, "run_times": ["a search for a fragment's poses with the learned potential PET-MAD (75 atoms): 423 s on 16 vCPUs (AMD EPYC).", "relaxations with a learned potential, and not DFT (75 atoms): 24 s on one shared H100.", "rev-vdW-DF2 relaxation of a slab, 4 runs (64 to 75 atoms): 17 to 276 s each on 16 vCPUs (AMD EPYC, Intel Xeon).", "rev-vdW-DF2 single point on a slab, with a search for lower electronic states, 4 runs (64 to 75 atoms): 11 to 810 s each on 16 vCPUs (AMD EPYC, Intel Xeon).", "r²SCAN+rVV10 single point on a slab, with a search for lower electronic states, 2 runs (64 to 75 atoms): 62 to 104 s each on 16 vCPUs (AMD EPYC).", "optB88-vdW single point on a slab, with a search for lower electronic states, 2 runs (64 to 75 atoms): 23 to 729 s each on 16 vCPUs (AMD EPYC, Intel Xeon).", "RPBE single point on a slab, with a search for lower electronic states, 2 runs (64 to 75 atoms): 15 to 570 s each on 16 vCPUs (AMD EPYC).", "rev-vdW-DF2 force constants of an adsorbate by finite differences in the DFT code, 2 runs (75 atoms): 269 to 539 s each on 16 vCPUs (AMD EPYC, Intel Xeon)."]}